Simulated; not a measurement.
{"step": "Rh(C2H4)2(Cp)* → Rh(C2H4)2* + (Cp)*", "covered_by": "NH*, 14 in the cell, or 7.9 a nm²", "abbreviations": {"Cp": "cyclopentadienyl, C5H5"}, "face": "Rh(211)", "about": "Part of a network of reactions for the thermal atomic layer deposition of Rh on itself. The slab was cut from the crystal at rev-vdW-DF2's lattice (a = 3.811 Å), and is 8.4 Å thick, with its lowest 50% of atoms held. It has (111) terraces three atoms wide, between (100) steps. In rev-vdW-DF2's tests of this slab with Cl, CO and an adatom, a finer k-mesh than the energies' moved an energy of adsorption by up to 0.02 eV (1.3%), a wider cell (where the site was the same) by 0.006 eV (0.4%), and more held layers by 0.03 eV (1.7%), where the percentages are of those energies' mean size. The clean slab has no moment in rev-vdW-DF2, but r²SCAN+rVV10 has a magnetic state that is 2 meV an atom lower, which isn't used.", "method": "Plane-wave PAW DFT in our DFT code. rev-vdW-DF2 made the structures and vibrations, from starts that learned potentials proposed, and r²SCAN+rVV10, optB88-vdW and RPBE are single points on those structures. optB88-vdW is close kin to rev-vdW-DF2, so their agreement shows little. RPBE has no dispersion, so it binds large fragments too weakly, to the slab and to each other. A star marks what is adsorbed. Energies are electronic, with no zero-point energy unless they say so. PET-MAD ran with D3 dispersion. The slab is Rh120, with its lowest 60 atoms held, in a cell of 1.78 nm² by 25 Å, with a dipole correction. Its k-mesh is 2×2 shifted for structures and 2×2 shifted for energies, which are extrapolated from a Gaussian smearing of 0.2 eV. Each energy had a search for lower electronic states. rev-vdW-DF2's also tested for a magnet, and the other methods have spin only where it found one. In a bond or a structure the slab's atoms are marked (s) and the layer's (l), and z is from the slab's highest atom under the layer alone. Atoms count as bonded within 1.22 times the sum of their covalent radii plus 0.1 Å, and hollows of different stacking aren't told apart. Wavenumbers are with the slab held still, so by the reduced mass the stretch of a bond to one of its atoms is too low, by up to about half where that atom is much the lighter. The layer is held still too, so the stretch of a heavy atom's bond to one of its light atoms can be several times too low. The layer's copies are spectators, and whatever the equation names is added to them. Every structure has that same count, which stay whole on the slab but are arranged anew, and its energy is taken against the layer alone, as its own search arranged it, which needn't be the lowest way. What is added can squeeze the spectators into the rest of a small cell, which can cost more than on a wide face at this coverage. Only a metal atom that is added, bare or in a complex, may bond to spectators, and not if one of its ligands is their like. Any other bond to one counts as another species, and so as another step. Whether such a layer would form, or last at a process's temperature, isn't tested here. Each reactant and product is at its lowest found, in a cell of its own with the whole layer. But Rh(C2H4)2(Cp)* was sought by landing the free molecule, so a lower form may lie behind a barrier. A path may pass through such a form, and the values still count from the given one.", "the_layer_alone_in_rev-vdW-DF2": {"copies_by_their_bonds": {"N to 3 Rh": 10, "N to 4 Rh": 4}}, "search": "The learned potential PET-MAD began 32 scans, tried tops in 80 further arrangements of the spectators, and refined the lowest. DFT tried 2 of its lowest paths, and a lower one may exist. Moves between sites, of the spectators too, are taken to be faster than the step.", "known_errors": ["Against 15 barriers of small molecules on Ru, Rh, Ir and NiAl, derived from measurements (three are those of functionals that match molecular beams, one of them RPBE), the mean absolute error was 0.41 eV (46% of the mean size) in rev-vdW-DF2, 0.50 (55%) in r²SCAN+rVV10, 0.35 (39%) in optB88-vdW and 0.16 (18%) in RPBE. On average rev-vdW-DF2 put the 7 from the gas 0.56 eV (77%) too low, the 5 splittings on the surface 0.29 eV (31%) too low and the 3 recombinations 0.28 eV (22%) too high. In rev-vdW-DF2, 29 differences between them of over 0.2 eV (0.87 on average) were 58% off, and 86% had the right sign. So rev-vdW-DF2 missed our pass mark (0.2 eV and 25%, with differences under 50% off and 85% right in sign). RPBE met it. Trends between faces are barely tested. No measured case had a halogen, a precursor or a large ligand, or was on Mo or a silicide.", "In all 26 whole reactions that were checked against tabulated enthalpies (of metal halides, carbonyls and RuO₄), all four methods put the way from the gaseous precursor to the film too far uphill, by a mean 1.6 to 1.9 eV a molecule (47% to 57% of the mean size). Their spread doesn't show this error, and how it's shared among the steps is unknown.", "That check is of clean faces. Among spectators only two values were checked, water's binding among O on Ru and CO's barrier to burning among O on Rh (with 0.44 of a layer, against the measured 0.5), and the mean absolute error was 0.18 eV (20% of the mean size) in rev-vdW-DF2, 0.33 (37%) in r²SCAN+rVV10, 0.18 (21%) in optB88-vdW and 0.27 (30%) in RPBE. These are too few for a pass.", "A lower arrangement may exist. A fragment that is no step's reactant has seldom had such a start.", "Of 161 random states and tops on covered faces, a search twice as long from another seed found one lower by over 0.1 eV for 29 (18%), by 1.12 eV at most, and only a higher one for 25. It found one for 1 of the 2 that had none.", "In 14 random cases with no spin in the narrower cells, VASP's r²SCAN+rVV10 gave the saddles' heights over their two ends within 0.008 eV of this program's on average (1.0% of their mean size), and 0.04 eV at worst."], "outcome": "The top is a saddle that was converged on DFT's forces, with a negative curvature along its mode. DFT relaxations from its two sides gave the structures before and after it. Those could stop at 0.05 eV/Å, so either may be a shelf and no true minimum.", "top_above_the_reactants_eV": {"covered": {"rev-vdW-DF2": 0.95, "r²SCAN+rVV10": 0.62, "optB88-vdW": 1.09, "RPBE": 2.94, "range": "2.32 eV, 166% of their mean size (0.47 eV without RPBE)"}}, "top_above_the_free_molecule_eV": {"covered": {"rev-vdW-DF2": 0.09, "r²SCAN+rVV10": -0.45, "optB88-vdW": 0.05, "RPBE": 3.24, "range": "3.69 eV, 385% of their mean size (0.54 eV without RPBE)", "signs": "differ"}}, "rates": {"about": "By transition-state theory, at kT/h over the highest in free energy of the top and the two sides, with no tunnelling, diffusion or count of equivalent paths. Where two fragments meet, a constant is per site, and is to be multiplied by both coverages. The adsorbate's atoms vibrate harmonically on a rigid slab, with imaginary modes and those under 50 cm⁻¹ raised to that, which understates the entropy of what is loosely bound. They leave out the layer's own vibrations and the entropy of its arrangements. The products apart have no energy here, so no rise to them is counted.", "°C": [200, 300, 400], "forward": {"rev-vdW-DF2_zero_point_change_to_the_top_eV": -0.1, "rev-vdW-DF2_prefactor_over_the_top_at_300_°C_per_s": "3.4e+10", "log10_rate_constant_per_s": {"rev-vdW-DF2": [1.5, 3.1, 4.2], "r²SCAN+rVV10": [5.0, 6.0, 6.7], "optB88-vdW": [0.0, 1.8, 3.1], "RPBE": [-19.6, -14.4, -10.7], "range": [24.6, 20.4, 17.4], "range_without_RPBE": [5.0, 4.2, 3.6]}}, "from_the_gas": {"about": "Of an ideal gas that is trapped at every collision, and then either leaves or takes this step, on 15 sites a nm². It assumes a free way to where the path begins, which may be a ready hole in the layer, so the real chance may be orders of magnitude lower.", "collisions_per_site_and_s_at_10_Pa": [5400.0, 4900.0, 4500.0], "log10_chance_per_collision_if_the_way_in_is_free": {"rev-vdW-DF2": [-7.9, -7.7, -7.5], "r²SCAN+rVV10": [-2.0, -2.9, -3.4], "optB88-vdW": [-7.4, -7.3, -7.2], "RPBE": [-41.4, -35.3, -31.1], "range": [39.4, 32.4, 27.7], "range_without_RPBE": [5.9, 4.8, 4.1]}}}, "in_rev-vdW-DF2": {"apart": {"Rh(C2H4)2(Cp)*": "it lies clear of the slab"}, "along_the_path": {"before": {"eV_against_the_top_on_the_structures_mesh": -0.01, "parting_Rh1–C14_Å": 2.21, "bonded": "Rh to 4 Rh; C to 1 Rh (×5)"}, "top": {"eV_against_the_top_on_the_structures_mesh": 0.0, "parting_Rh1–C14_Å": 2.38, "bonded": "Rh to 3 Rh; C to 1 Rh (×5)"}, "after": {"eV_against_the_top_on_the_structures_mesh": -0.12, "parting_Rh1–C14_Å": 2.9, "bonded": "Rh to 4 Rh; C to 1 Rh (×6)"}}, "at_the_top": {"bonds_to_the_slab_Å": {"Rh1–Rh(s)": [2.64, 2.71, 2.84], "C8–Rh(s)": [2.12], "C16–Rh(s)": [2.1], "C18–Rh(s)": [2.16], "C20–Rh(s)": [2.22], "C22–Rh(s)": [2.17]}, "own_bonds_Å": {"Rh1–C2": 2.24, "Rh1–C5": 2.17, "C2–C5": 1.39, "Rh1–C11": 2.14, "C8–C11": 1.5, "Rh1–C14": 2.38, "C14–C16": 1.47, "C16–C18": 1.48, "C18–C20": 1.47, "C14–C22": 1.47, "C20–C22": 1.43}, "bader_charge_e": -0.42, "bader_charges_e": {"Rh1": 0.27, "C2": -0.11, "C5": -0.09, "C8": -0.11, "C11": -0.08, "C14": -0.09, "C16": -0.09, "C18": -0.08, "C20": -0.08, "C22": -0.07}, "work_function_eV": {"the_layer_alone": 3.48, "with_it": 3.61}, "wavenumbers_cm-1": "50i 58 106 124 139 146 176 183 202 211 219 291 298 306 334 375 389 400 481 554 570 586 627 685 704 751 774 784 809 819 875 880 888 905 929 935 945 948 989 1003 1031 1040 1047 1075 1198 1210 1214 1238 1246 1276 1335 1356 1372 1391 1408 1491 2879 2888 2954 2955 2990 2999 3014 3050 3066 3073 3089 3096 3134", "to_the_nearest_spectators_Å": ["H19–H(l) 1.71", "H12–H(l) 1.90", "H7–H(l) 1.96"], "structure_Å": "Rh1 0.00 0.00 0.89; C2 1.58 0.72 2.30; H3 2.41 1.16 1.75; H4 1.85 -0.07 3.01; C5 0.39 1.41 2.49; H6 -0.24 1.20 3.36; H7 0.26 2.42 2.07; C8 -0.55 -3.08 1.66; H9 -1.37 -3.08 2.39; H10 0.05 -4.00 1.79; C11 0.35 -1.89 1.82; H12 1.35 -2.15 1.46; H13 0.39 -1.60 2.89; C14 -2.03 -0.21 2.11; H15 -1.44 -0.52 2.98; C16 -3.07 -1.11 1.60; H17 -3.17 -2.13 1.98; C18 -4.29 -0.33 1.28; H19 -5.25 -0.75 1.62; C20 -3.95 1.06 1.60; H21 -4.71 1.81 1.79; C22 -2.60 1.14 2.06; H23 -2.21 1.99 2.61; Rh(s) 0.01 -0.62 -1.75; Rh(s) 1.83 1.08 -1.00; Rh(s) -2.08 -1.14 -0.26; Rh(s) -1.48 -3.64 -0.17; Rh(s) -4.42 -0.17 -0.87; Rh(s) -2.58 1.56 -0.07; H(l) -6.68 -0.62 0.70; H(l) 2.93 -1.10 1.60; H(l) -0.67 3.42 0.67"}}, "notes": ["On the clean face's lowest proposed path DFT found no saddle, as it only falls towards the products, so there is no top to compare.", "Rh(C2H4)2(Cp)* is bound differently on the clean face (Rh to 5 Rh; C to 1 Rh (×5)), so the two faces' values are of unlike states.", "In RPBE the reactant lies above the free molecule at this structure, so barriers and rates from that state mean little there."], "doubts": ["The barrier to getting through the layer from the gas has no estimate here, and may be what limits this step.", "Some of these results are doubtful; see the notes after them."], "notes_on_the_results": {"doubts": ["Rh(C2H4)2(Cp)* on the clean face has a ring that lies on the slab, and holds its Rh by only one carbon, so it's well on the way to splitting.", "In rev-vdW-DF2 3 of 4 starts of Rh(C2H4)2(Cp)* on the clean face didn't stay as they were. The lowest of those became Rh(C2H4)* + (Cp)* + C2H4*, 1.59 eV below the given state, which may be short-lived."]}, "run_times": ["a search for a fragment's layers with the learned potential PET-MAD (200 atoms): 6,459 s on 16 vCPUs (Intel Xeon).", "anneals by molecular dynamics, and relaxations with a learned potential, and not DFT (148 atoms): 104 s on one shared H100.", "relaxations with a learned potential, and not DFT (148 atoms): 1 s on one shared H100.", "rev-vdW-DF2 relaxation of a slab in our DFT code, 4 runs (148 atoms): 178 to 219 s each on 16 vCPUs (AMD EPYC).", "rev-vdW-DF2 single point on a slab in our DFT code, with a search for lower electronic states, 3 runs (148 to 171 atoms): 102 to 1,026 s each on 16 vCPUs (AMD EPYC, Intel Xeon).", "a search for a fragment's poses with the learned potential PET-MAD (143 atoms): 2,230 s on 16 vCPUs (AMD EPYC).", "a search for a step's saddles with the learned potential PET-MAD, 2 runs (143 to 171 atoms): 1,843 to 4,365 s each on 16 vCPUs (AMD EPYC, Intel Xeon).", "a search for a fragment's poses among spectators with the learned potential PET-MAD (171 atoms): 2,550 s on 16 vCPUs (AMD EPYC).", "rev-vdW-DF2 search for a saddle and its ends in our DFT code, with the learned potential PET-MAD choosing the steps (171 atoms): 1,716 s on 16 vCPUs (AMD EPYC).", "r²SCAN+rVV10 single point on a slab in our DFT code, with a search for lower electronic states, 2 runs (148 to 171 atoms): 322 to 488 s each on 16 vCPUs (AMD EPYC).", "optB88-vdW single point on a slab in our DFT code, with a search for lower electronic states, 2 runs (148 to 171 atoms): 117 to 145 s each on 16 vCPUs (AMD EPYC, Intel Xeon).", "RPBE single point on a slab in our DFT code, with a search for lower electronic states, 2 runs (148 to 171 atoms): 103 to 107 s each on 16 vCPUs (AMD EPYC, Intel Xeon).", "rev-vdW-DF2 force constants of an adsorbate by finite differences in our DFT code, 4 runs (171 atoms): 1,541 to 3,041 s each on 16 vCPUs (AMD EPYC, Intel Xeon)."]}